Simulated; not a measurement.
{"formula": "Ca4Bi6O13", "space_group": "Amm2", "property": "large polarons", "method": {"name": "r²SCAN, by Fröhlich's model and Feynman's solution of it, from the band masses, the Born charges and the vibrations at Γ", "program": "dft", "known_error": "In our tests on six simple semiconductors and halides, the electrons' coupling lay within 20% of the value that follows from measurements in five (listed by Devreese, arXiv:cond-mat/0004497) and was half of it in CuCl (whose measured phonon we took from memory), and holes, edges of d or f bands and compounds of Pb, Bi or Po weren't tested."}, "notes": ["Spin–orbit coupling is left out. Where an edge is made of the levels of Bi, other than s levels, it can change that carrier's mass severalfold, and the other values change with the mass.", "Masses are in electron masses, at the polar phonons' energy from each band edge, and α is the Fröhlich coupling. The model leaves out short-range forces, which can trap a carrier whatever its α.", "The remaining notes are on the crystal's structure and ground state.", "With spin–orbit coupling a gap in r²SCAN is usually too narrow, so it needn't be nearer the real one than the gap without."], "values": {"electron_frohlich_coupling": null, "electron_polaron_binding_meV": null, "electron_polaron_mass_m_e": null, "hole_frohlich_coupling": 3.52, "hole_polaron_binding_meV": 158, "hole_polaron_mass_m_e": 3.0, "mean_longitudinal_polar_phonon_meV": 43}, "structure": {"cell": {"a": 7.229, "b": 17.476, "c": 5.935}, "sites": [["Ca", "8f", 0.2469, 0.2147, 0], ["Bi", "4c", 0.2722, 0, 0.0705], ["Bi", "4d", 0, 0.1118, 0.5495], ["Bi", "4e", 0.5, 0.1137, 0.5578], ["O", "2a", 0, 0, 0.1677], ["O", "4d", 0, 0.217, 0.7157], ["O", "4e", 0.5, 0.2203, 0.7059], ["O", "8f", 0.2432, 0.1536, 0.3559], ["O", "8f", 0.267, 0.0895, 0.84]], "relaxed_in": "r²SCAN", "starting_structure": "a calculated one from the Alexandria database"}, "ground_state": {"method": "r²SCAN", "program": "dft", "energy_above_hull_meV_per_atom": 4, "magnetic_order": "none"}, "notes_on_the_results": {"notes": ["ε∞ is 4.98 and ε₀ is 28.9, and 1/ε∞ − 1/ε₀, as a mean over directions, is 0.160. The longitudinal polar modes that screen most lie between 9 and 84 meV. One mean stands for them only roughly.", "Electrons: the conductivity mass is 0.42, and α uses ⟨√m⟩² = 0.76. Summed over the polar modes, α is 2.63, and with a mean phonon of 43 meV the length √(ħ/2mω) is 10.8 Å. The polaron is bound by 117 meV, and its mass is 1.6. With the band's anisotropy, the coupling is taken to add to the polaron's mass as α = 4.90 would in a round band. By direction and band, the masses run from about 0.14 to 5.8 or more, so one mass stands for them only roughly. None of these numbers for the electrons counts as a value, since in r²SCAN another valley, or a flat stretch of the band, lies within 0.05 eV of their edge, and the model leaves that out.", "Holes: the conductivity mass is 1.2, and α uses ⟨√m⟩² = 1.3. Summed over the polar modes, α is 3.52, and with a mean phonon of 43 meV the length √(ħ/2mω) is 8.2 Å. The polaron is bound by 158 meV, and its mass is 3.0. With the band's anisotropy, the coupling is taken to add to the polaron's mass as α = 3.92 would in a round band. By direction and band, the masses run from about 0.71 to 2.3 or more, so one mass stands for them only roughly. Another valley, 0.15 eV further from the gap, is left out.", "The remaining notes are on the crystal's structure and ground state.", "Without spin–orbit coupling, a wide gap in r²SCAN of an oxide of Bi is typically within about 10% of the measured edge of absorption."]}, "run_times": {"this_property": ["r²SCAN DFPT Γ-point phonons, permittivity and Born charges with their ground state (23 atoms, 48 k-points, 162-point k-mesh for the density and further k-points of its own for the field's response): 2.6 min on 16 vCPUs (AMD EPYC).", "r²SCAN single point with band energies, 2 runs (23 atoms, 24 k-points, bands at 56 k-points): 14 to 15 s each on 16 vCPUs (AMD EPYC).", "r²SCAN single point with band energies, 5 runs (23 atoms, 24 k-points): from 20 s (bands at 12 k-points) to 48 s (bands at 19 k-points) on 4 vCPUs (Intel Xeon), summing to 2.7 min.", "Together these used 60 vCPU-minutes."]}}